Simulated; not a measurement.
{"formula": "KAlPo2", "space_group": "I4/mcm", "property": "effective masses", "method": {"name": "r²SCAN+rVV10 without spin–orbit coupling or phonons, as the bare bands' conductivity masses, averaged over each edge's carriers at 300 K", "program": "The DFT code and BoltzTraP2 26.3.1", "known_error": "Without spin–orbit coupling, masses in compounds of Tl, Pb, Bi, Po or At can be far off, and in our tests on two lead chalcogenides were about four times the measured ones or more."}, "notes": ["A carrier's mass is the harmonic mean over directions.", "The distance to the next band is the least at one k-point, among the states within 0.1 eV of the edge.", "Spin–orbit coupling on its heavy atoms can change the masses markedly.", "Coordinates of k are in the reciprocal axes of the conventional cell.", "The remaining notes are on the crystal's structure and ground state.", "Nearly all the compounds of Po from which the hull is built are copies of like elements' compounds, so a missing competing phase is likelier than usual.", "Without spin–orbit coupling, the gap in r²SCAN+rVV10 of a compound of Pb, Bi or Po can be far wider than the real one, as it is in PbTe and Bi₂Te₃.", "With spin–orbit coupling a gap in r²SCAN+rVV10 is usually too narrow, so it needn't be nearer the real one than the gap without."], "caution": "Some of these results are doubtful; see the notes after them.", "values": {"electron_mass_mₑ": 0.31, "electron_masses_by_direction_mₑ": {"in the ab plane": 0.33, "along c": 0.29}, "electron_density_of_states_mass_mₑ": 0.31, "effective_density_of_conduction_states_at_300_K_per_cm3": 4.3e+18, "conduction_bottom_at": "zone-boundary point k = (1, 0, 0)", "distance_to_the_next_conduction_band_eV": 1.54, "hole_mass_mₑ": 0.59, "hole_masses_by_direction_mₑ": {"in the ab plane": 0.49, "along c": 0.96}, "hole_density_of_states_mass_mₑ": 1.8, "effective_density_of_valence_states_at_300_K_per_cm3": 5.9e+19, "valence_top_at": "near k = (0.25, 0.25, 0)", "distance_to_the_next_valence_band_eV": 0.06}, "structure": {"cell": {"a": 8.757, "c": 7.111}, "sites": [["K", "4a", 0, 0, 0.25], ["Al", "4b", 0, 0.5, 0.25], ["Po", "8h", 0.1693, 0.6693, 0]], "relaxed_in": "r²SCAN+rVV10", "starting_structure": "a guess, made by putting other elements into another crystal's structure, with its cell estimated from like compounds, by learned potentials and a fit to DFT's volumes"}, "ground_state": {"method": "r²SCAN+rVV10", "program": "dft", "energy_above_hull_meV_per_atom": 0, "magnetic_order": "none"}, "notes_on_the_results": {"notes": ["With spin–orbit coupling the valence top is at Γ, so the holes' masses may differ from these."]}, "run_times": {"this_property": ["r²SCAN+rVV10 single point with band energies (8 atoms, 32 k-points, bands at 27 k-points): 21 s on 4 vCPUs (Intel Xeon).", "r²SCAN+rVV10 single point with band energies, 5 runs (8 atoms, 32 k-points): from 8 s (bands at 148 k-points) to 36 s (bands at 320 k-points) on 16 vCPUs, summing to 2.1 min.", "BoltzTraP2, band interpolation and Boltzmann transport (8 atoms, 4 bands, 646 irreducible k-points): 16 s on 4 vCPUs (AMD EPYC).", "Together these used 36 vCPU-minutes."]}}